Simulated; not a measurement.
{"formula": "ZnRu2(NH3)6Br7", "space_group": "P2_1/m", "property": "magnetic ground state among collinear orders", "method": {"name": "r²SCAN+rVV10", "program": "dft", "known_error": "On insulators without a U in our tests, it told rightly whether a magnet has a net moment or is an antiferromagnet in 124 of 135, missed measured ordered moments by 0.4 μB on average, and gave an order to 9 of 22 that really have none. Its competing phases and elements may have used any of our builds. Put on one zero, their energies agreed within 0.13 meV per atom in nine of ten, but about one magnetic run in fifty ended in another state."}, "notes": ["The moments are spins alone, and a site's is that within a sphere whose radius is about 0.4 of its atom's shortest bond.", "A label such as Ru1 counts that element's sites, in the structure's order.", "This is the lowest state found from 22 collinear starts.", "Without a U, the gap in r²SCAN+rVV10 of a compound with moments on an open d shell can be several times too narrow."], "caution": "Some of these results are doubtful; see the notes after them.", "values": {"magnetic_order": "ferromagnetic", "kind_of_order_is_decided_in_this_method": false, "net_moment_μB_per_formula_unit": 1.0, "magnetisation_T": 0.026, "site_moments_μB": {"Ru1": 0.35, "Ru2": 0.37}}, "structure": {"cell": {"a": 8.979, "b": 10.153, "c": 10.067, "beta": 95.64}, "sites": [["Zn", "2e", 0.2464, 0.25, 0.0115], ["Ru", "2e", 0.6987, 0.25, 0.6444], ["Ru", "2e", 0.8487, 0.25, 0.4056], ["N", "2e", 0.4644, 0.25, 0.6309], ["N", "2e", 0.7175, 0.25, 0.222], ["N", "4f", 0.0123, 0.6044, 0.6647], ["N", "4f", 0.2962, 0.6053, 0.2064], ["H", "2e", 0.4184, 0.25, 0.7199], ["H", "2e", 0.607, 0.25, 0.2386], ["H", "4f", -0.0212, 0.6319, 0.7548], ["H", "4f", 0.0657, 0.516, 0.6794], ["H", "4f", 0.0821, 0.0874, 0.398], ["H", "4f", 0.2023, 0.6128, 0.1407], ["H", "4f", 0.2988, 0.5121, 0.2449], ["H", "4f", 0.266, 0.6687, 0.8343], ["H", "4f", 0.3857, 0.6086, 0.1507], ["H", "4f", 0.423, 0.1693, 0.5797], ["Br", "2e", 0.3317, 0.25, 0.2492], ["Br", "2e", 0.9781, 0.25, 0.0153], ["Br", "2e", 0.9874, 0.25, 0.6406], ["Br", "4f", 0.3156, 0.5637, 0.526], ["Br", "4f", 0.3259, 0.0635, 0.8925]], "relaxed_in": "r²SCAN+rVV10", "starting_structure": "a calculated one from the Materials Project"}, "ground_state": {"method": "r²SCAN+rVV10", "program": "dft", "energy_above_hull_meV_per_atom": 28}, "notes_on_the_results": {"notes": ["The lowest orders that were compared lie within 1 meV per magnetic atom of each other, so in this method the crystal would order only below about 10 K, if at all, unless other pairs of spins couple more strongly.", "The magnetic order is undecided, since the lowest states are too close to rank with confidence. One of them has opposed spins and no net moment, and the values are for another.", "The ground state leaves out spin–orbit coupling, which is strong on Ru, and can change or remove the moments, and with them the order and any gap."]}}